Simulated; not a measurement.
{"formula": "MgCo(OH)2Cl2", "space_group": "P3m1", "property": "effective masses", "method": {"name": "r²SCAN+U+rVV10 without spin–orbit coupling or phonons, as the bare bands' conductivity masses, averaged over each edge's carriers at 300 K", "program": "The DFT code and BoltzTraP2 26.3.1"}, "notes": ["A carrier's mass is the harmonic mean over directions.", "The distance to the next band is the least at one k-point, among the states within 0.1 eV of the edge.", "A density-of-states mass is that of one band with both spins which would hold as many carriers.", "The moments are held in their order, which a real crystal may have lost at 300 K. Another order, even of nearly the same energy, can halve or double a heavy mass.", "Values are capped at 50 mₑ. A heavier mass is only rough, and the interpolation's noise can make it far too light.", "These masses can depend strongly on the U, and with the same U two codes differed by a quarter in one of our tests. Real carriers in such a crystal may hop as small polarons, which are left out.", "The remaining notes are on the crystal's structure and ground state.", "In our tests on oxides, the gap in r²SCAN with a U missed measured ones by 0.5 eV on average, and was about as often too wide as too narrow.", "r²SCAN+U+rVV10 can choose the wrong magnetic order, or give one to a crystal that really has none."], "caution": "Some of these results are doubtful; see the notes after them.", "structure": {"cell": {"a": 3.365, "c": 10.165}, "sites": [["Mg", "1a", 0, 0, 0], ["Co", "1b", "1/3", "2/3", 0.4989], ["O", "1c", "2/3", "1/3", 0.0754], ["O", "1c", "2/3", "1/3", 0.574], ["H", "1c", "2/3", "1/3", 0.1707], ["H", "1c", "2/3", "1/3", 0.6694], ["Cl", "1a", 0, 0, 0.3428], ["Cl", "1b", "1/3", "2/3", 0.8386]], "relaxed_in": "r²SCAN+U+rVV10 (U = 2.3 eV on Co)", "starting_structure": "a calculated one from the Open Quantum Materials Database"}, "values": {"electron_mass_mₑ": 36, "electron_masses_by_direction_mₑ": {"in the ab plane": 26, "along c": "over 50"}, "electron_density_of_states_mass_mₑ": 12, "effective_density_of_conduction_states_at_300_K_per_cm3": 1e+21, "conduction_bottom_at": "A", "distance_to_the_next_conduction_band_of_its_spin_eV": 0.47, "distance_to_the_conduction_bottom_of_the_other_spin_eV": 0.79, "hole_mass_mₑ": 2.5, "hole_masses_by_direction_mₑ": {"in the ab plane": 1.7, "along c": "over 50"}, "hole_density_of_states_mass_mₑ": 3.6, "effective_density_of_valence_states_at_300_K_per_cm3": 1.7e+20, "valence_top_at": "A", "distance_to_the_next_valence_band_of_its_spin_eV": 0.0, "distance_to_the_valence_top_of_the_other_spin_eV": 0.27}, "ground_state": {"method": "r²SCAN+U+rVV10", "program": "dft", "energy_above_hull_meV_per_atom": 30, "magnetic_order": "ferromagnetic", "kind_of_order_is_decided_in_this_method": false}, "notes_on_the_results": {"notes": ["Electrons, whose edge lies at A: 25.9 mₑ in the ab plane and 150 along c, with a harmonic mean of 35.8. Their density-of-states mass, that of one band with both spins which would hold as many carriers as all their valleys do, is 11.7 mₑ. At the edge's own wavevector, the next band of its spin lies 1.19 eV higher. Among the states within 0.1 eV of the edge, that vertical distance falls to about 0.47 eV. The other spin's edge lies about 0.79 eV higher.", "Holes, whose edge lies at A: 1.69 mₑ in the ab plane and 1200 along c, with a harmonic mean of 2.53. Their density-of-states mass, that of one band with both spins which would hold as many carriers as all their valleys do, is 3.58 mₑ. Two bands of one spin meet at the edge, to within 5 meV. The other spin's edge lies about 0.27 eV lower.", "The remaining notes are on the crystal's structure and ground state.", "The magnetic order is undecided, since the lowest states are too close to rank with confidence."], "on_the_method": {"known_error": "We have no test on magnets or on bands as narrow as its electrons', whose masses depend strongly on the functional and the U, and whose real carriers often hop as small polarons."}}, "run_times": {"this_property": ["r²SCAN+U+rVV10 single point with band energies, 5 runs (8 atoms, 484 k-points, spin-polarised): from 11 s (bands at 69 k-points) to 25 s (bands at 320 k-points) on 16 vCPUs (Intel Xeon), summing to 85 s.", "BoltzTraP2, band interpolation and Boltzmann transport (8 atoms, 5 bands, 341 irreducible k-points): 7 s on 4 vCPUs (AMD EPYC).", "Together these used 23 vCPU-minutes."]}}